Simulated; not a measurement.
{"formula": "CuSnAsS4", "space_group": "Imma", "property": "Seebeck coefficient against doping and temperature", "of": {"carriers": "holes"}, "method": {"name": "Boltzmann equation at a constant relaxation time, on HSE06's bands with spin–orbit coupling, as our own script fitted them to its levels and r²SCAN's", "program": "The DFT code and BoltzTraP2 26.3.1", "known_error": "In our tests on 16 doped crystals with gaps under 1 eV in r²SCAN, it missed 66 measured coefficients by 20 μV/K in the median, and nine in ten by under 70."}, "notes": ["BoltzTraP2 interpolated the bands from 408 k-points that symmetry leaves distinct, and misses further points near the edges by about 2 meV.", "Each mass is that of one parabolic band with as many holes and the same conductivity or Seebeck coefficient. Those are of the holes alone, and count the undoped crystal's own among them.", "The values without an axis are for grains of all orientations side by side.", "While one sign of carrier conducts, the coefficient depends on how the relaxation time changes with energy, and not on its length. The second set of values has scattering in proportion to the density of states, which in doped crystals missed measurements by more, nearly always falling short, and sometimes had the wrong sign.", "The highest power factor is sought among the dopings of 10¹⁷ to 10²¹ per cm³ that give the coefficient the carriers' own sign, and leave the Fermi level within 0.5 eV of the gap.", "Doping only moves the Fermi level in the static crystal's bands, which is crude at 10²¹ per cm³. Phonon drag and polarons are left out, and whether the crystal can be so doped or so heated isn't calculated.", "The remaining notes are on the crystal's structure and ground state.", "r²SCAN puts Cu's and Ag's filled d levels too high, so such a compound's gap is typically 0.6 to 1.1 eV too narrow, and can close."], "caution": "Some of these results are doubtful; see the notes after them.", "structure": {"cell": {"a": 7.319, "b": 7.501, "c": 10.314}, "sites": [["Cu", "4e", 0, 0.25, 0.634], ["Sn", "4a", 0, 0, 0], ["As", "4c", 0.25, 0.25, 0.25], ["S", "8h", 0, 0.0071, 0.2481], ["S", "8i", 0.2452, 0.25, 0.9989]], "relaxed_in": "r²SCAN", "starting_structure": "a calculated one from the Alexandria database"}, "values": {"net_doping_per_cm3": [1e+18, 1e+19, 1e+20, 1e+21], "seebeck_coefficient_microvolt_per_K": {"300 K": [627, 429, 236, 62], "600 K": [650, 502, 306, 121], "900 K": [-58, 432, 346, 157]}, "seebeck_coefficient_with_scattering_by_density_of_states_microvolt_per_K": {"300 K": [576, 379, 194, 37], "600 K": [28, 452, 268, 87], "900 K": [-356, -134, 295, 128]}, "seebeck_coefficient_by_axis_microvolt_per_K": {"a": {"300 K": [623, 425, 231, 47], "600 K": [650, 488, 291, 100], "900 K": [23, 441, 328, 137]}, "b": {"300 K": [634, 436, 242, 69], "600 K": [671, 509, 312, 124], "900 K": [39, 465, 350, 158]}, "c": {"300 K": [621, 424, 235, 111], "600 K": [576, 549, 357, 184], "900 K": [-292, 320, 403, 211]}}, "conductivity_over_relaxation_time_1e18_per_ohm_m_s": {"300 K": [0.035, 0.35, 3.5, 31], "600 K": [0.033, 0.32, 3.1, 27], "900 K": [0.19, 0.32, 2.8, 25]}, "conductivity_over_relaxation_time_by_axis_1e18_per_ohm_m_s": {"a": {"300 K": [0.059, 0.59, 5.8, 46], "600 K": [0.051, 0.49, 4.8, 38], "900 K": [0.23, 0.45, 3.9, 33]}, "b": {"300 K": [0.039, 0.39, 3.9, 37], "600 K": [0.038, 0.37, 3.6, 33], "900 K": [0.19, 0.37, 3.3, 30]}, "c": {"300 K": [0.0089, 0.089, 0.85, 8.7], "600 K": [0.011, 0.094, 0.94, 11], "900 K": [0.16, 0.14, 1.1, 12]}}, "undoped_seebeck_coefficient_microvolt_per_K": {"600 K": -224, "900 K": -160}, "undoped_seebeck_coefficient_with_scattering_by_density_of_states_microvolt_per_K": {"600 K": -515, "900 K": -351}, "undoped_seebeck_coefficient_by_axis_microvolt_per_K": {"a": {"600 K": -112, "900 K": -85}, "b": {"600 K": -102, "900 K": -76}, "c": {"600 K": -518, "900 K": -347}}, "undoped_conductivity_over_relaxation_time_1e18_per_ohm_m_s": {"600 K": 0.013, "900 K": 0.21}, "undoped_conductivity_over_relaxation_time_by_axis_1e18_per_ohm_m_s": {"a": {"600 K": 0.016, "900 K": 0.24}, "b": {"600 K": 0.012, "900 K": 0.19}, "c": {"600 K": 0.011, "900 K": 0.18}}, "undoped_carriers_of_each_sign_per_cm3": {"600 K": 1.2e+17, "900 K": 2.1e+18}, "fermi_level_below_the_valence_band_top_eV": {"300 K": [-0.12, -0.06, 0.0, 0.12], "600 K": [-0.3, -0.18, -0.06, 0.1], "900 K": [-0.43, -0.32, -0.14, 0.07]}, "conductivity_mass_in_electron_masses": {"300 K": [0.79, 0.8, 0.8, 0.92], "600 K": [0.89, 0.89, 0.9, 1.0], "900 K": [1.0, 1.0, 1.0, 1.1]}, "seebeck_mass_in_electron_masses": {"300 K": [2.8, 2.8, 2.8, 2.1], "600 K": [2.5, 2.5, 2.5, 2.3], "900 K": [2.3, 2.3, 2.3, 2.2]}, "highest_power_factor_over_relaxation_time_1e10_W_per_m_K2_s": {"300 K": 23, "600 K": 44, "900 K": 62}, "doping_at_that_power_factor_per_cm3": {"300 K": 3e+20, "600 K": 5e+20, "900 K": 8e+20}, "seebeck_coefficient_at_that_power_factor_microvolt_per_K": {"300 K": 159, "600 K": 169, "900 K": 172}, "gap_of_these_bands_eV": 0.66}, "ground_state": {"method": "r²SCAN", "program": "dft", "energy_above_hull_meV_per_atom": 60, "magnetic_order": "none"}, "notes_on_the_results": {"notes": ["The bands are r²SCAN's, corrected by a fit to HSE06's own levels at 36 k-points. Near the edges the fit misses a point that is left out of it by about 4 meV, on average.", "The bands have a gap of 0.66 eV, against a gap of 0.29 eV in r²SCAN with spin–orbit coupling. HSE06 was made self-consistent on a thin k-mesh, which can widen a narrow gap by about 0.05 eV.", "Within 0.3 eV of their top, the valence bands have maxima at a point near k = (0.3, 0.57, 0) (4 valleys), at the zone-boundary point k = (0, 0, 1) (one valley, 0.15 eV lower) and at a point near k = (0.13, 0.13, 1) (2 valleys, 0.22 eV lower). Here k is in the reciprocal axes of the conventional cell. Valleys with a barrier of under 15 meV between them count as one.", "The undoped crystal's own electrons and holes change the coefficient by 10 μV/K or more up to 10¹⁸ per cm³ at 600 K and up to 10¹⁹ at 900 K, and the second set's often at heavier doping and lower temperature too. Those values, of which some even have their sign reversed, hang on the gap, and on giving electrons and holes the same relaxation time.", "The undoped values hang on the gap, and the coefficient above all on the assumption that electrons and holes have the same relaxation time. At 300 K the gap is too wide for the sums to give them."]}, "run_times": {"this_property": ["r²SCAN+SOC single point with band energies, 10 runs (14 atoms, 4×4×4 k-mesh): from 14 s (bands at 12 k-points) to 50 s (bands at 53 k-points) on 16 vCPUs, summing to 5.1 min.", "Gaussian-process model of a hybrid's correction to the bands, 3 runs: 1 s each on 4 vCPUs (AMD EPYC), summing to 3 s.", "HSE06+SOC single point with band energies, 2 runs (14 atoms, 16 k-points, light settings): 2.1 min (bands at 12 k-points) and 4.1 min (bands at 18 k-points) on 16 vCPUs.", "BoltzTraP2, band interpolation and Boltzmann transport (14 atoms, 8 bands, 408 irreducible k-points): 11 s on 4 vCPUs (AMD EPYC).", "BoltzTraP2, band interpolation and search for valleys (14 atoms, 8 bands, 408 irreducible k-points): 8 s on 4 vCPUs (AMD EPYC).", "Together these used 3.0 vCPU-hours."]}}